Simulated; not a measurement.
{"formula": "La8RhIr5", "space_group": "I-4", "property": "Bader charges", "method": {"name": "r²SCAN, with Bader's analysis of the density", "program": "our DFT code", "known_error": "In our tests on over 100 crystals, our DFT code's and VASP's mean charges of an element differed by 0.01 e in the median, and by about 0.3 e at most, in perchlorates, where our DFT code's match a calculation with all the electrons."}, "notes": ["A Bader charge is not an oxidation state: in a salt it's usually smaller, and in an alloy it also counts how the atoms share the space.", "Our own script averages the atoms' charges, and gives any maximum of the density on a bond between two like atoms of a non-metal or metalloid to those atoms.", "Electrons between the atoms, as in an electride, count as an atom's unless the density has a maximum there.", "The values leave out spin–orbit coupling."], "values": {"mean_charges_e": {"La": 1.33, "Rh": -1.59, "Ir": -1.82}, "mean_basin_volumes_Å3": {"La": 22.3, "Rh": 29.2, "Ir": 31.1}}, "structure": {"cell": {"a": 8.99, "c": 8.991}, "sites": [["La", "8g", 0.0552, 0.3065, 0.9323], ["La", "8g", 0.0581, 0.1947, 0.321], ["Rh", "2a", 0, 0, 0], ["Ir", "2c", 0, 0.5, 0.25], ["Ir", "8g", 0.1267, 0.2498, 0.6272]], "relaxed_in": "r²SCAN", "starting_structure": "a calculated one from the Alexandria database"}, "ground_state": {"method": "r²SCAN", "program": "our DFT code", "energy_above_hull_meV_per_atom": 3, "magnetic_order": "none"}, "run_times": {"this_property": ["Our DFT code, r²SCAN single point with Bader charges (14 atoms, 256 k-points): 27 s on 16 vCPUs (AMD EPYC)."]}}